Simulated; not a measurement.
{"formula": "Dy2Ru3Ge5", "space_group": "Ibam", "property": "orbital make-up of the electronic states", "method": {"name": "r²SCAN, with Löwdin's projections of the states", "program": "our DFT code", "known_error": "In our tests on 61 crystals, our DFT code and VASP agreed within 0.05 eV on a centre and 1 point on a share nine times in ten, but another choice of orbitals often changes a share by 10 to 60% of itself, and typically moves a centre by 0.1 eV, or by 0.3 for an early metal's d and 0.7 for a metal's p."}, "notes": ["Our DFT code projects the states on free atoms' orbitals, made orthogonal by Löwdin's method, and our own script averages over energy, so counts and shares are approximate.", "A shell's centre is the mean energy of the middle 80% of its filled states, over all its element's atoms, and its marks are the means around their 10% and 90% points. Its count includes its share of the bonds, so a formally empty shell has one too.", "Energies are from the Fermi level, and states are counted down to −12 eV, or −17 for Dy 5d, Ge 4s and Ge 4p. A shell may have gaps between its marks, so its centre is a mean and needn't be a level. Weight in a distant band can pull a mark far out, and the centre too.", "Densities of states are of both spins, and are converged to about 5%, except beside narrow peaks and in dips. Those at the Fermi level are averaged over about 0.1 eV, so beside a steep edge they take in its tail.", "The rest of the states lies in shells that aren't named, such as most elements' outer s, or in no orbital, as between the atoms. Most metals' empty p shells aren't projected on, so their neighbours' counts and shares take in part of that weight.", "The d shell of Dy is wide enough to take in part of the neighbours' states, so its weight in the filled states and at the Fermi level can be too high.", "The remaining notes are on the crystal's structure and ground state.", "Dy is calculated as trivalent, with its 4f electrons held in the core, so their moment and levels are left out. Its PAW file is pslibrary's, regenerated with an added f projector that was set by agreement with VASP."], "structure": {"cell": {"a": 9.8, "b": 12.408, "c": 5.739}, "sites": [["Dy", "8j", 0.2311, 0.3609, 0], ["Ru", "4a", 0, 0, 0.25], ["Ru", "8j", 0.092, 0.6473, 0], ["Ge", "4b", 0.5, 0, 0.25], ["Ge", "8g", 0, 0.2076, 0.25], ["Ge", "8j", 0.1746, 0.0886, 0]], "relaxed_in": "r²SCAN", "starting_structure": "a calculated one from the Materials Project"}, "values": {"filled_shells": {"Dy 5d": {"electrons_per_atom": 2.1, "centre_eV": -2.95, "lower_mark_eV": -8.5, "upper_mark_eV": -0.6}, "Ru 4d": {"electrons_per_atom": 7.5, "centre_eV": -2.61, "lower_mark_eV": -5.1, "upper_mark_eV": -0.9}, "Ge 4s": {"electrons_per_atom": 1.3, "centre_eV": -9.26, "lower_mark_eV": -11.6, "upper_mark_eV": -4.9}, "Ge 4p": {"electrons_per_atom": 2.7, "centre_eV": -3.77, "lower_mark_eV": -7.5, "upper_mark_eV": -1.2}}, "states_at_the_fermi_level_per_eV_per_atom": 0.14, "mean_states_per_eV_per_atom_in_ranges_from_the_fermi_level": {"−1.5 to 0 eV": 0.61, "−0.3 to 0 eV": 0.28, "0 to 0.3 eV": 0.22, "0 to 1.5 eV": 0.38}, "shares_at_the_fermi_level_percent": {"Ru 4d": 44, "Ge 4p": 30, "Dy 5d": 17, "Ge 4s": 4, "the rest": 5}, "states_at_the_fermi_level_per_eV_per_atom_of_its_element": {"Dy 5d": 0.12, "Ru 4d": 0.21, "Ge 4s": 0.01, "Ge 4p": 0.086}}, "ground_state": {"method": "r²SCAN", "program": "our DFT code", "energy_above_hull_meV_per_atom": 0, "magnetic_order_without_4f_moments": "none"}, "notes_on_the_results": {"notes": ["Within 1.5 eV of the Fermi level the density of states, per eV and atom and averaged over about 0.1 eV, is highest (0.94) at −1.35 eV. Within 1.5 eV of the Fermi level it is lowest (0.14) at +0.05 eV."]}, "run_times": {"this_property": ["Our DFT code, r²SCAN single point with density of states (20 atoms, 7×7×7 k-mesh, 13×13×13 k-mesh for the density of states): 1.7 min on 16 vCPUs (AMD EPYC)."]}}